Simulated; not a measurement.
{"formula": "Ga2TeSe2", "space_group": "Cc", "property": "Seebeck coefficient against doping and temperature", "of": {"carriers": "electrons"}, "method": {"name": "Boltzmann equation at a constant relaxation time, on r²SCAN's bands with spin–orbit coupling and without rVV10", "program": "The DFT code and BoltzTraP2 26.3.1", "known_error": "In our only tests with gaps over 1 eV in r²SCAN, on three oxides and TiCoSb, whose gaps reach 2.2 eV, it fell short of all 14 measured coefficients, typically by a third."}, "notes": ["BoltzTraP2 interpolated the bands from 310 k-points that symmetry leaves distinct, and misses further points near the edges by about 1 meV.", "Each mass is that of one parabolic band with as many electrons and the same conductivity or Seebeck coefficient.", "The values without an axis are for grains of all orientations side by side. In so low a symmetry the axes are the conductivity's principal ones, which are found anew at each doping and temperature.", "While one sign of carrier conducts, the coefficient depends on how the relaxation time changes with energy, and not on its length. The second set of values has scattering in proportion to the density of states, which in doped crystals missed measurements by more, nearly always falling short, and sometimes had the wrong sign.", "Doping only moves the Fermi level in the static crystal's bands, which is crude at 10²¹ per cm³. Phonon drag and polarons are left out, and whether the crystal can be so doped or so heated isn't calculated.", "The remaining notes are on the crystal's structure and ground state.", "The gap in r²SCAN+rVV10 is typically 20 to 30% too narrow, by our tests."], "caution": "Some of these results are doubtful; see the notes after them.", "structure": {"cell": {"a": 11.899, "b": 7.017, "c": 7.638, "beta": 120.88}, "sites": [["Ga", "4a", 0, 0.0547, 0], ["Ga", "4a", 0.1673, 0.3934, 0.5057], ["Te", "4a", 0.0171, 0.4164, 0.1082], ["Se", "4a", 0.2065, 0.0895, 0.6528], ["Se", "4a", 0.3642, 0.4118, 0.1246]], "relaxed_in": "r²SCAN+rVV10", "starting_structure": "a calculated one from the Open Quantum Materials Database"}, "values": {"net_doping_per_cm3": [1e+18, 1e+19, 1e+20, 1e+21], "seebeck_coefficient_microvolt_per_K": {"300 K": [-402, -218, -86, -62], "600 K": [-539, -346, -190, -107], "900 K": [-648, -452, -272, -140]}, "seebeck_coefficient_with_scattering_by_density_of_states_microvolt_per_K": {"300 K": [-312, -146, -25, 10], "600 K": [-431, -239, -73, 18], "900 K": [-511, -315, -132, -5]}, "seebeck_coefficient_by_axis_microvolt_per_K": {"best conducting": {"300 K": [-399, -214, -79, -57], "600 K": [-526, -333, -176, -102], "900 K": [-633, -437, -259, -136]}, "second": {"300 K": [-403, -217, -82, -68], "600 K": [-537, -344, -188, -112], "900 K": [-648, -452, -274, -143]}, "third": {"300 K": [-406, -233, -104, -60], "600 K": [-570, -377, -215, -106], "900 K": [-672, -476, -292, -143]}}, "conductivity_over_relaxation_time_1e18_per_ohm_m_s": {"300 K": [0.08, 0.8, 7.4, 43], "600 K": [0.07, 0.69, 6.1, 39], "900 K": [0.052, 0.52, 4.8, 34]}, "conductivity_over_relaxation_time_by_axis_1e18_per_ohm_m_s": {"best conducting": {"300 K": [0.11, 1.1, 9.6, 46], "600 K": [0.091, 0.9, 7.6, 42], "900 K": [0.064, 0.63, 5.7, 38]}, "second": {"300 K": [0.086, 0.86, 7.7, 45], "600 K": [0.074, 0.73, 6.4, 41], "900 K": [0.055, 0.54, 5.0, 37]}, "third": {"300 K": [0.044, 0.43, 4.9, 39], "600 K": [0.044, 0.44, 4.4, 34], "900 K": [0.038, 0.38, 3.7, 29]}}, "undoped_seebeck_coefficient_microvolt_per_K": {"900 K": -429}, "undoped_seebeck_coefficient_with_scattering_by_density_of_states_microvolt_per_K": {"900 K": -631}, "undoped_seebeck_coefficient_by_axis_microvolt_per_K": {"best conducting": {"900 K": -237}, "second": {"900 K": -337}, "third": {"900 K": -827}}, "undoped_conductivity_over_relaxation_time_1e18_per_ohm_m_s": {"900 K": 0.00036}, "undoped_conductivity_over_relaxation_time_by_axis_1e18_per_ohm_m_s": {"best conducting": {"900 K": 0.00048}, "second": {"900 K": 0.0003}, "third": {"900 K": 0.0003}}, "undoped_carriers_of_each_sign_per_cm3": {"900 K": 4800000000000000.0}, "fermi_level_above_the_conduction_band_bottom_eV": {"300 K": [-0.04, 0.02, 0.15, 0.32], "600 K": [-0.17, -0.04, 0.1, 0.3], "900 K": [-0.34, -0.16, 0.03, 0.26]}, "conductivity_mass_in_electron_masses": {"300 K": [0.35, 0.35, 0.38, 0.65], "600 K": [0.4, 0.41, 0.46, 0.72], "900 K": [0.54, 0.54, 0.59, 0.82]}, "seebeck_mass_in_electron_masses": {"300 K": [0.49, 0.52, 0.65, 2.1], "600 K": [0.71, 0.74, 0.94, 1.9], "900 K": [1.1, 1.1, 1.3, 1.9]}, "highest_power_factor_over_relaxation_time_1e10_W_per_m_K2_s": {"300 K": 17, "600 K": 44, "900 K": 68}, "doping_at_that_power_factor_per_cm3": {"300 K": 9e+20, "600 K": 1e+21, "900 K": 1e+21}, "seebeck_coefficient_at_that_power_factor_microvolt_per_K": {"300 K": -64, "600 K": -107, "900 K": -140}, "with_a_coefficient_of_at_least_100_microvolt_per_K": {"highest_power_factor_over_relaxation_time_1e10_W_per_m_K2_s": {"300 K": 5.1}, "doping_at_that_power_factor_per_cm3": {"300 K": 7e+19}, "seebeck_coefficient_at_that_power_factor_microvolt_per_K": {"300 K": -101}}, "gap_of_these_bands_eV": 1.57}, "ground_state": {"method": "r²SCAN+rVV10", "program": "dft", "energy_above_hull_meV_per_atom": 26, "magnetic_order": "none"}, "notes_on_the_results": {"notes": ["The bands have a gap of 1.57 eV, against a gap of 1.67 eV without spin–orbit coupling.", "Within 0.3 eV of their bottom, the conduction bands have minima at Γ (one valley), at Γ (one valley, 0.05 eV higher), at a point near k = (0.96, 0.35, −0.28) (4 valleys, in one spin–orbit branch, 0.20 eV higher) and at a point near k = (0.94, 0.36, −0.25) (4 valleys, in one spin–orbit branch, 0.24 eV higher). Here k is in the reciprocal axes of the conventional cell. Valleys with a barrier of under 15 meV between them count as one. Where the coupling parts the spins, a valley that is named for a point may lie beside it.", "The undoped values hang on the gap, and the coefficient above all on the assumption that electrons and holes have the same relaxation time. At 900 K they hold only for a perfect crystal, since a real one's defects can outnumber so few carriers. At 300 and 600 K the gap is too wide for the sums to give them.", "The highest power factor is sought among the dopings of 10¹⁷ to 10²¹ per cm³ that give the coefficient the carriers' own sign, and leave the Fermi level within 0.5 eV of the gap. At 600 and 900 K it is still rising at one of those limits. At 300 K its coefficient is under 100 μV/K in size, so the carriers' own conduction of heat would leave a poor thermoelectric.", "The remaining notes are on the crystal's structure and ground state.", "The crystal lies 26 meV per atom above another structure of this formula, one from the Materials Project in space group I4_1md."]}, "run_times": {"this_property": ["r²SCAN single point, 2 runs (10 atoms): 8 s (36 k-points) and 24 s (144 k-points) on 4 vCPUs (AMD EPYC).", "r²SCAN single point with band energies (10 atoms, 36 k-points, bands at 77 k-points): 12 s on 16 vCPUs (AMD EPYC).", "r²SCAN single point with band energies (10 atoms, 36 k-points, bands at 5 k-points): 12 s on 4 vCPUs (AMD EPYC).", "r²SCAN+SOC single point with band energies, 4 runs (10 atoms, 36 k-points): from 24 s (bands at 18 k-points) to 3.3 min (bands at 194 k-points) on 16 vCPUs (Intel Xeon), summing to 6.8 min.", "BoltzTraP2, band interpolation and Boltzmann transport (10 atoms, 16 bands, 310 irreducible k-points): 18 s on 4 vCPUs (Intel Xeon).", "BoltzTraP2, band interpolation and search for valleys (10 atoms, 16 bands, 310 irreducible k-points): 13 s on 4 vCPUs (Intel Xeon).", "Together these used 1.9 vCPU-hours."]}}